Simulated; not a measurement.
{"formula": "BiMn3O8", "space_group": "P4_332", "property": "relaxed structure and formation energy", "method": {"name": "r²SCAN+U (U = 1.7 eV on Mn)", "program": "dft", "known_error": "On oxides and halides with a U in our tests, it missed measured formation enthalpies by 0.03 eV per atom and volumes by 1% on average. Its competing phases and elements may have used any of our builds. Put on one zero, their energies agreed within 0.13 meV per atom in nine of ten, but about one magnetic run in fifty ended in another state."}, "notes": ["A learned potential took the relaxation's first steps, and DFT finished it. No distortion of lower symmetry was looked for, except any that an order of spins or orbitals brings, so the crystal may be unstable against one.", "The values with spin–orbit coupling rest on a further run, with no atom moved and the spins started along c. All the others leave it out. In our tests on four compounds of Pb, formation energies lay 0.12 eV per atom below measured enthalpies on average without the coupling, and 0.03 below with it.", "The hull is built from a list of measured and predicted phases of these elements, in the same method. Most of those were relaxed by a learned potential and then loosely by DFT, which in a few left the potential's cell as it was.", "The energies of the metals with a U, and of O₂, F₂ and Cl₂, each have a shift that is fitted to measured formation enthalpies.", "A label such as O1 counts that element's sites, in the structure's order.", "The formation energy is relative to rhombohedral Bi, Mn's fitted energy and O₂'s fitted energy.", "The relaxed crystal is itself among the listed phases, one from the Materials Project.", "In our tests on oxides, the gap in r²SCAN with a U missed measured ones by 0.5 eV on average, and was about as often too wide as too narrow.", "r²SCAN+U can choose the wrong magnetic order, or give one to a crystal that really has none."], "structure": {"cell": {"a": 8.473}, "sites": [["Bi", "4a", 0.125, 0.125, 0.125], ["Mn", "12d", 0.125, 0.5983, 0.6517], ["O", "8c", 0.3761, 0.3761, 0.3761], ["O", "24e", 0.0707, 0.8617, 0.097]], "relaxed_in": "r²SCAN+U (U = 1.7 eV on Mn)", "before_relaxation": {"source": "a calculated one from the Alexandria database", "space_group": "P4_332", "cell": {"a": 8.626}, "sites": [["Bi", "4a", 0.125, 0.125, 0.125], ["Mn", "12d", 0.125, 0.6005, 0.6495], ["O", "8c", 0.3743, 0.3743, 0.3743], ["O", "24e", 0.0737, 0.8632, 0.0977]]}}, "values": {"formation_energy_eV_per_atom": -1.573, "energy_above_hull_meV_per_atom": 123, "band_gap_eV": 0.99, "gap_is_direct": false, "least_direct_gap_eV": 1.19, "density_g_per_cm3": 5.48, "volume_Å3_per_atom": 12.67, "magnetic_order": "ferromagnetic", "kind_of_order_is_decided_in_this_method": true, "net_moment_μB_per_formula_unit": 8.0, "formation_energy_with_spin_orbit_eV_per_atom": -1.532, "band_gap_with_spin_orbit_eV": 0.99, "dimensions_of_bonding": 3, "is_polar": false, "nearest_neighbours_Å": {"Mn–O": 1.89, "Bi–O": 2.29}, "neighbours": {"Bi": "6 O at 2.29 Å", "Mn": "6 O (2 at 1.89, 2 at 1.90 and 2 at 1.91 Å) [MnO₆ octahedron, angles 83 to 103°]", "O1": "3 Mn at 1.91 Å", "O2": "2 Mn at 1.89 and 1.90 Å (98° apart) and 1 Bi at 2.29 Å"}, "shortest_distances_of_other_pairs_Å": {"Mn–Mn": 2.85, "Bi–Mn": 3.17}, "lowest_mixture_of_other_formulas": [{"formula": "BiMn2O6", "space_group": "P-31m", "share_of_atoms": 0.75, "formation_energy_eV_per_atom": -1.649, "structure_is_from": "Alexandria"}, {"formula": "MnO2", "space_group": "P4_2/mnm", "share_of_atoms": 0.25, "formation_energy_eV_per_atom": -1.836, "structure_is_from": "the Materials Project"}], "energy_above_that_mixture_meV_per_atom": 123}, "notes_on_the_results": {"notes": ["Through its 6 O, Bi shares edges with 6 Mn. Through its 6 O, Mn shares edges with 2 Bi and 4 Mn.", "Another structure of this formula, one from the Materials Project in space group R-3m, lies 25 meV per atom above the crystal.", "Occupations of the d shells' natural orbitals, out of 1 for each spin, with U = 1.7 eV on Mn: Mn, majority 0.99, 0.98 × 2, 0.51 × 2 and minority 0.33, 0.32, 0.14, 0.13, 0.11.", "The band gap runs from the top of the valence bands at a point near k = (0.27, 0.27, 0.23) in the minority spin to the bottom of the conduction bands at Γ in the other. The least direct gap within one spin lies at Γ. Here k is in the reciprocal axes of the conventional cell."]}, "run_times": {"relaxation_and_ground_state": ["The learned potential PET-OMat, first guess at the structure, which DFT may not use (48 atoms): 8 s on 4 vCPUs (AMD EPYC).", "r²SCAN+U single point, 14 runs (spin-polarised): from 15 s (48 atoms, 3×3×3 k-mesh, light settings) to 3.5 min (96 atoms, 54 k-points) on 16 vCPUs, summing to 12 min.", "r²SCAN+U single point, 2 runs (48 atoms, light settings): 60 s (3×3×3 k-mesh) and 69 s (16 k-points, spin-polarised) on 4 vCPUs (Intel Xeon).", "r²SCAN+U relaxation, 2 runs (spin-polarised, 6 steps): 37 s (48 atoms, 3×3×3 k-mesh) and 3.1 min (96 atoms, 16 k-points) on 16 vCPUs.", "r²SCAN+U single point with band energies, 3 runs (48 atoms, spin-polarised): from 47 s (3×3×3 k-mesh, bands at 13 k-points) to 1.8 min (5×5×5 k-mesh, bands at 30 k-points) on 16 vCPUs, summing to 3.5 min.", "r²SCAN+U+SOC single point with band energies (48 atoms, 3×3×3 k-mesh, bands at 13 k-points): 2.9 min on 16 vCPUs (Intel Xeon).", "Together these used 6.1 vCPU-hours."]}}